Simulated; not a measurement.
{"formula": "FeCo4Ga5", "space_group": "P4/mmm", "property": "phonon-limited electrical resistivity", "method": {"name": "An attempt at harmonic phonons and their coupling to each spin's electrons by linear response in PBEsol, without spin–orbit coupling", "program": "dft", "known_error": "It leaves out magnons and disorder of the spins, and in our tests it gave 0.24 to 0.79 times the measured resistivities of seven magnets that are ordered at 300 K, and Fe's current a polarisation of 21%, against 77% measured in a film (arXiv:2412.20531)."}, "notes": ["It's in PBEsol since we don't run r²SCAN's linear response on magnets.", "The remaining notes are on the crystal's structure and ground state.", "r²SCAN puts the magnetic metals Cr, Fe and Co too low in energy beside many of their compounds, so one that has been made can seem unstable, most of all where that element is among its competing phases.", "r²SCAN can give a metal moments that are too large, or that the real one lacks, and can choose the wrong order."], "values": {"resistivity_300K_microohm_cm": null}, "structure": {"cell": {"a": 2.808, "c": 15.094}, "sites": [["Fe", "1a", 0, 0, 0], ["Co", "2g", 0, 0, 0.2074], ["Co", "2g", 0, 0, 0.4025], ["Ga", "1d", 0.5, 0.5, 0.5], ["Ga", "2h", 0.5, 0.5, 0.1084], ["Ga", "2h", 0.5, 0.5, 0.3043]], "relaxed_in": "r²SCAN", "starting_structure": "a calculated one from the Alexandria database"}, "ground_state": {"method": "r²SCAN", "program": "dft", "energy_above_hull_meV_per_atom": 75, "magnetic_order": "ferrimagnetic"}, "notes_on_the_results": {"notes": ["No value is given. PBEsol loses its moments, so the response would be of another state than the ground state's. Either state may be the real one."]}, "run_times": {"this_property": ["PBEsol single point, 2 runs (20 atoms): 12 s (36 k-points, spin-polarised) and 20 s (392 k-points) on 4 vCPUs (AMD EPYC).", "PBEsol single point (20 atoms, 392 k-points, spin-polarised): 39 s on 16 vCPUs (Intel Xeon).", "PBEsol relaxation, 2 runs (20 atoms): 12 s (243 k-points, 4 steps) and 43 s (196 k-points, spin-polarised, 9 steps) on 16 vCPUs (AMD EPYC).", "Together these used 27 vCPU-minutes."]}}